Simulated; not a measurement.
{"formula": "ZnS", "space_group": "P3m1", "property": "lattice thermal conductivity", "of": {"temperature_K": 600}, "method": {"name": "the phonons' Boltzmann equation with three-phonon, four-phonon and isotope scattering, and wave-like tunnelling between branches, on forces from r²SCAN", "program": "The DFT code, phono3py 4.13 and FourPhonon 1.3, with our own scripts for the force constants", "known_error": "Our test against measurement left out runs that failed such a check."}, "notes": ["Wavevectors q are in the reciprocal axes of the conventional cell.", "The remaining notes are on the crystal's structure and ground state.", "The gap in r²SCAN is typically 20 to 30% too narrow, by our tests."], "caution": "Some of these results are doubtful; see the notes after them.", "structure": {"cell": {"a": 3.81, "c": 56.044}, "sites": [["Zn", "1a", 0, 0, 0], ["Zn", "1a", 0, 0, 0.1112], ["Zn", "1a", 0, 0, 0.2778], ["Zn", "1a", 0, 0, 0.4443], ["Zn", "1a", 0, 0, 0.5556], ["Zn", "1a", 0, 0, 0.7778], ["Zn", "1b", "1/3", "2/3", 0.0556], ["Zn", "1b", "1/3", "2/3", 0.2222], ["Zn", "1b", "1/3", "2/3", 0.3888], ["Zn", "1b", "1/3", "2/3", 0.6111], ["Zn", "1b", "1/3", "2/3", 0.7223], ["Zn", "1b", "1/3", "2/3", 0.8889], ["Zn", "1c", "2/3", "1/3", 0.1667], ["Zn", "1c", "2/3", "1/3", 0.3333], ["Zn", "1c", "2/3", "1/3", 0.4999], ["Zn", "1c", "2/3", "1/3", 0.6667], ["Zn", "1c", "2/3", "1/3", 0.8333], ["Zn", "1c", "2/3", "1/3", 0.9445], ["S", "1a", 0, 0, 0.0416], ["S", "1a", 0, 0, 0.1528], ["S", "1a", 0, 0, 0.3194], ["S", "1a", 0, 0, 0.486], ["S", "1a", 0, 0, 0.5972], ["S", "1a", 0, 0, 0.8194], ["S", "1b", "1/3", "2/3", 0.0973], ["S", "1b", "1/3", "2/3", 0.2639], ["S", "1b", "1/3", "2/3", 0.4305], ["S", "1b", "1/3", "2/3", 0.6527], ["S", "1b", "1/3", "2/3", 0.7639], ["S", "1b", "1/3", "2/3", 0.9306], ["S", "1c", "2/3", "1/3", 0.2084], ["S", "1c", "2/3", "1/3", 0.3749], ["S", "1c", "2/3", "1/3", 0.5416], ["S", "1c", "2/3", "1/3", 0.7084], ["S", "1c", "2/3", "1/3", 0.8749], ["S", "1c", "2/3", "1/3", 0.9861]], "relaxed_in": "r²SCAN", "starting_structure": "a calculated one from the Materials Project"}, "values": {"conductivity_W_per_m_K": null}, "ground_state": {"method": "r²SCAN", "program": "dft", "energy_above_hull_meV_per_atom": 0, "magnetic_order": "none"}, "notes_on_the_results": {"notes": ["The conductivity isn't settled, since the mesh of phonons is too coarse for it.", "The solution itself came to 10.6 W/(m K), as a mean over directions. That and the figures below may be far off, and count as no values. The force constants were fitted to the forces in 48 randomly displaced supercells, with Born charges found by perturbation theory with r²SCAN.", "By direction, the solution came to 9.41 W/(m K) in the plane of a and b, and 12.9 along c. These values by direction aren't settled, since the mesh of phonons is too coarse for them.", "The heat capacity is 2.06 MJ/(m³ K). In displacements as large as classical thermal motion's, the cubic forces are 29% of the harmonic ones. The strongest bonds set that figure, which says little of a loosely held atom. Over all the modes, most of which carry little heat, the phonons' widths are on average 4.0% of their frequencies. Four-phonon collisions make 30% of the scattering of those that carry the heat.", "Half of the heat is carried by phonons below 54 cm⁻¹, and nine tenths below 122, in a spectrum that reaches 342 and whose widest gap runs from 207 to 272. Half is carried by free paths of over 97 nm, in modes that hold 1.2% of the heat capacity. Half is carried by phonons that are faster than 2.4 km/s, and half by those that live longer than 43 ps. These medians follow whichever modes still carry the heat, so more scattering can raise them.", "By frequency, in steps of 20 cm⁻¹ from zero, the shares of the heat are 9, 25, 21, 19, 13, 2, 5 and 4%, with 2% above 160. By branch, counted from the lowest at each wavevector, the first 6 carry 8, 8, 7, 8, 5 and 4%, and the other 102 together 60%.", "These are the 8 modes with the largest shares of the heat on this mesh of 147 wavevectors, each with its number of equivalent wavevectors, its frequency, speed and lifetime, and their joint share: branch 8 at q = (0, 0, 1/3), ×2, 24 cm⁻¹, 5.9 km/s, 150 ps, 4.5%; branch 3 at q = (0, 0, 1/3), ×2, 11 cm⁻¹, 2.7 km/s, 450 ps, 2.9%; branch 4 at q = (0, 0, 1/3), ×2, 11 cm⁻¹, 2.7 km/s, 450 ps, 2.9%; branch 2 at q = (1/7, 0, 0), ×6, 39 cm⁻¹, 2.2 km/s, 62 ps, 2.7%; branch 4 at q = (0, 1/7, 1/3), ×6, 40 cm⁻¹, 2.3 km/s, 59 ps, 2.7%; branch 2 at q = (1/7, 0, 1/3), ×6, 39 cm⁻¹, 2.2 km/s, 64 ps, 2.6%; branch 1 at q = (1/7, 0, 0), ×6, 37 cm⁻¹, 2.3 km/s, 53 ps, 2.5%; branch 1 at q = (1/7, 0, 1/3), ×6, 37 cm⁻¹, 2.3 km/s, 56 ps, 2.5%. The modes nearest Γ also stand for the longer waves that the mesh misses, so their shares, and those of the lowest frequencies, depend on the mesh. The four-phonon rates are sampled at random, so the lifetime and share of a mode that is scattered mostly that way can be far off.", "It would be 51% higher without four-phonon scattering, 4% higher with one isotope of each element, and the same by relaxation times. Tunnelling between modes gives 6% of it, or 0.68 W/(m K), which is left out of the shares of the heat above. Our own correction for the longest sound waves, which phono3py's mesh samples poorly, has taken 15% off the conductivity. In grains of 100 nm, whose walls scatter every phonon, it is 5.69 W/(m K), or 54% as much. That includes 0.64 W/(m K) of tunnelling, which was calculated again with the walls' scattering added to the modes' widths. Of the heat in those grains, tunnelling aside, half is carried below 74 cm⁻¹ and nine tenths below 140, and the lowest three branches carry 16%. Tunnelling isn't calculated again for the mean values without four-phonon scattering and with one isotope of each element, but is held at 0.68 W/(m K).", "By the fitted force constants, the lowest optical mode at Γ is 16 cm⁻¹, moving the atoms mostly perpendicular to c, with 67% of its kinetic energy on Zn and 33% on S; and the lowest mode of the waves that double the cell, at A, is 8 cm⁻¹, moving the atoms mostly perpendicular to c, with 67% of its kinetic energy on Zn and 33% on S. Under 40 cm⁻¹ the fit can be off by tens of cm⁻¹, and can hide a weak instability. A mode can be low because its atoms are heavy, so these shares needn't show which atom is held most loosely.", "At 600 K its phonons are strongly damped. Heat then also shifts their frequencies, which is left out, and can change the value by a third or more.", "In its harmonic spectrum, by frozen waves, a mode at Γ or on the zone's boundary is too soft, beside the calculation's noise, to be sure of its frequency or that it's real."]}, "run_times": {"this_property": ["Drawing of randomly displaced supercells: 4 s on 4 vCPUs (AMD EPYC).", "r²SCAN single point, 52 runs: from 37 s (108 atoms, 9 k-points) to 4.0 min (180 atoms, 12 k-points) on 16 vCPUs (Intel Xeon), summing to 83 min.", "r²SCAN DFPT permittivity and Born charges with their ground state (36 atoms, 49 k-points, further k-points of its own for the field's response): 2.8 min on 16 vCPUs (Intel Xeon).", "phono3py and FourPhonon, phonon Boltzmann transport with three-phonon scattering and randomly sampled four-phonon processes, after a fit of force constants to given forces (36 atoms, 147 three-phonon q-points): 17 min on 16 vCPUs (AMD EPYC).", "Together these used 27 vCPU-hours."]}}